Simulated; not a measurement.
{"formula": "Sn3PSe2", "space_group": "I4/mmm", "property": "Mössbauer parameters", "of": {"nucleus": "119Sn"}, "method": {"name": "r²SCAN+rVV10", "program": "dft", "known_error": "In our tests its isomer shifts missed 27 measured ones by 0.12 mm/s on average, and its splittings were typically a quarter off, and too large for tin(II)."}, "notes": ["The parameters are for atoms at rest. Velocities are for the γ ray of 23.87 keV. The splitting has the sign of eQVzz, for the excited level's tabulated quadrupole moment Q of −132 mb (Stone, IAEA, INDC(NDS)-0833, 2021). A site's number counts its element's sites in the structure's order.", "The isomer shift is against CaSnO₃ or SnO₂, from the density at the nucleus by a straight line that is fitted to the measured shifts of 27 sites. How well it ranks similar crystals hasn't been tested.", "Spin–orbit coupling is left out, which can move the gradients at and beside Sn. In our tests it moved some heavy elements' by next to nothing, and Bi's in Bi₂Se₃ by over half."], "values": {"sites": {"Sn1": {"isomer_shift_mm_per_s": 2.9, "quadrupole_splitting_mm_per_s": -0.8, "Vzz_1e21_V_per_m2": 9.65, "asymmetry": 0, "Vzz_axis": "along c (towards a neighbouring Se)"}, "Sn2": {"isomer_shift_mm_per_s": 3.37, "quadrupole_splitting_mm_per_s": 0.36, "Vzz_1e21_V_per_m2": -4.36, "asymmetry": 0, "Vzz_axis": "along c (towards a neighbouring P)"}}, "mean_isomer_shift_mm_per_s": 3.22}, "structure": {"cell": {"a": 4.098, "c": 17.762}, "sites": [["Sn", "2a", 0, 0, 0], ["Sn", "4e", 0, 0, 0.3444], ["P", "2b", 0, 0, 0.5], ["Se", "4e", 0, 0, 0.1656]], "relaxed_in": "r²SCAN+rVV10", "starting_structure": "a calculated one from the Alexandria database"}, "ground_state": {"method": "r²SCAN+rVV10", "program": "dft", "energy_above_hull_meV_per_atom": 79, "magnetic_order": "none"}, "notes_on_the_results": {"notes": ["By Löwdin's projections, Sn1's valence shell holds 1.69 s and 1.95 p electrons, of which the p orbital along the axis of Vzz holds 0.59 electrons, and the two across it 0.68 each on average; Sn2's valence shell holds 1.79 s and 1.86 p electrons, of which the p orbital along the axis of Vzz holds 0.65 electrons, and the two across it 0.61 each on average. These counts move charge from anions to cations, so they compare only between sites with like neighbours, and to about 0.03 electron. In our tests an imbalance of under 0.2 electron followed the gradient poorly. In a few test crystals an s electron was worth about +3.6 mm/s of shift, and a p electron −0.4."]}, "run_times": {"this_property": ["r²SCAN+rVV10 single point with electric field gradients, 2 runs (6 atoms): 9 s (1,600 k-points) and 13 s (2,700 k-points) on 16 vCPUs (AMD EPYC).", "r²SCAN+rVV10 single point (6 atoms, 576 k-points): 9 s on 4 vCPUs (AMD EPYC).", "Together these used 6.5 vCPU-minutes."]}}